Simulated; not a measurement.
{"formula": "Mn2Si", "space_group": "Pnma", "property": "Bader charges", "method": {"name": "r²SCAN, with Bader's analysis of the density", "program": "our DFT code", "known_error": "In our tests on over 100 crystals, our DFT code's and VASP's mean charges of an element differed by 0.01 e in the median, and by about 0.3 e at most, in perchlorates, where our DFT code's match a calculation with all the electrons."}, "notes": ["Sites are numbered by element in the order of the structure's list, and are given only where an element's atoms differ by 0.05 e or more.", "A Bader charge is not an oxidation state: in a salt it's usually smaller, and in an alloy it also counts how the atoms share the space.", "Our own script averages the atoms' charges, and gives any maximum of the density on a bond between two like atoms of a non-metal or metalloid to those atoms.", "Electrons between the atoms, as in an electride, count as an atom's unless the density has a maximum there.", "The remaining notes are on the crystal's structure and ground state.", "r²SCAN can give a metal moments that are too large, or that the real one lacks, and can choose the wrong order.", "r²SCAN's large moments on Mn made several metals' volumes over 5% too large in our tests."], "structure": {"cell": {"a": 5.061, "b": 3.921, "c": 7.485}, "sites": [["Mn", "4c", 0.0832, 0.25, 0.1885], ["Mn", "4c", 0.154, 0.25, 0.54], ["Si", "4c", 0.2038, 0.25, 0.8619]], "relaxed_in": "r²SCAN", "starting_structure": "a calculated one from the Open Quantum Materials Database"}, "values": {"mean_charges_e": {"Mn": 0.29, "Si": -0.58}, "charges_of_unlike_sites_e": {"Mn1": 0.38, "Mn2": 0.2}, "mean_basin_volumes_Å3": {"Mn": 11.3, "Si": 14.6}}, "ground_state": {"method": "r²SCAN", "program": "our DFT code", "energy_above_hull_meV_per_atom": 78, "magnetic_order": "ferromagnetic"}, "run_times": {"this_property": ["Our DFT code, r²SCAN single point with Bader charges (12 atoms, 600 k-points, spin-polarised): 34 s on 16 vCPUs (AMD EPYC)."]}}